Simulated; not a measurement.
{"formula": "Cs2LiMo3F12", "space_group": "R-3m", "property": "relaxed structure and formation energy", "method": {"name": "r²SCAN+U (U = 2.7 eV on Mo)", "program": "dft", "known_error": "On oxides and halides with a U in our tests, it missed measured formation enthalpies by 0.03 eV per atom and volumes by 1% on average. Its competing phases and elements may have used any of our builds. Put on one zero, their energies agreed within 0.13 meV per atom in nine of ten, but about one magnetic run in fifty ended in another state."}, "notes": ["A learned potential took the relaxation's first steps, and DFT finished it. No distortion of lower symmetry was looked for, except any that an order of spins or orbitals brings, so the crystal may be unstable against one.", "The hull is built from a list of measured and predicted phases of these elements, in the same method. Most of those were relaxed by a learned potential and then loosely by DFT, which in a few left the potential's cell as it was.", "The energies of the metals with a U, and of O₂, F₂ and Cl₂, each have a shift that is fitted to measured formation enthalpies.", "In our tests on fluorides of Cr and Co, the method favoured the metal's higher valence by about 0.2 eV per metal atom, which bears on the energy above the hull.", "A label such as F1 counts that element's sites, in the structure's order.", "The formation energy is relative to bcc Cs, bcc Li, Mo's fitted energy and F₂'s fitted energy.", "Our list of phases has no other structure of this formula, so none was compared.", "The gap in r²SCAN+U may be too narrow, but a U on Mo or W can also open a gap in a crystal that is really a metal.", "r²SCAN+U can choose the wrong magnetic order, or give one to a crystal that really has none."], "caution": "Some of these results are doubtful; see the notes after them.", "values": {"formation_energy_eV_per_atom": -2.918, "energy_above_hull_meV_per_atom": 10, "band_gap_eV": 3.84, "gap_is_direct": true, "least_direct_gap_eV": 3.84, "density_g_per_cm3": 4.25, "volume_Å3_per_atom": 17.13, "magnetic_order": "ferromagnetic", "kind_of_order_is_decided_in_this_method": false, "net_moment_μB_per_formula_unit": 9.0, "dimensions_of_bonding": 3, "is_polar": false, "nearest_neighbours_Å": {"Mo–F": 2.02, "Li–F": 2.04, "Cs–F": 3.14}, "neighbours": {"Cs": "9 F (3 at 3.14, 3 at 3.33 and 3 at 3.52 Å) [6 more F at 3.88 Å]", "Li": "6 F at 2.04 Å [LiF₆ octahedron]", "Mo": "6 F (2 at 2.02 and 4 at 2.08 Å) [MoF₆ octahedron, angles 84 to 96°]", "F1": "1 Mo at 2.02 Å, 1 Li at 2.04 Å and 1 Cs at 3.14 Å", "F2": "2 Mo at 2.08 Å (132° apart) and 2 Cs at 3.33 and 3.52 Å"}, "shortest_distances_of_other_pairs_Å": {"Li–Mo": 3.79, "Mo–Mo": 3.8}, "lowest_mixture_of_other_formulas": [{"formula": "CsMoF4", "space_group": "P2_1/c", "share_of_atoms": 0.667, "formation_energy_eV_per_atom": -2.93, "structure_is_from": "Alexandria"}, {"formula": "MoF3", "space_group": "R-3c", "share_of_atoms": 0.222, "formation_energy_eV_per_atom": -2.795, "structure_is_from": "the Materials Project"}, {"formula": "LiF", "space_group": "Fm-3m", "share_of_atoms": 0.111, "formation_energy_eV_per_atom": -3.182, "structure_is_from": "the Materials Project"}], "energy_above_that_mixture_meV_per_atom": 10}, "structure": {"cell": {"a": 7.594, "c": 18.518}, "sites": [["Cs", "6c", 0, 0, 0.3604], ["Li", "3a", 0, 0, 0], ["Mo", "9d", 0.5, 0, 0.5], ["F", "18h", 0.1293, 0.8707, 0.939], ["F", "18h", 0.1337, 0.8663, 0.1957]], "relaxed_in": "r²SCAN+U (U = 2.7 eV on Mo)", "before_relaxation": {"source": "a calculated one from the Alexandria database", "space_group": "R-3m", "cell": {"a": 7.792, "c": 18.906}, "sites": [["Cs", "6c", 0, 0, 0.3609], ["Li", "3a", 0, 0, 0], ["Mo", "9d", 0.5, 0, 0.5], ["F", "18h", 0.1309, 0.8691, 0.9391], ["F", "18h", 0.1325, 0.8675, 0.1934]]}}, "notes_on_the_results": {"notes": ["Through its 6 F, Li shares corners with 6 Mo. Through its 6 F, Mo shares corners with 2 Li and 4 Mo (Mo–F–Mo 132°). That count leaves out Cs.", "The magnetic order is undecided, since the lowest states are too close to rank with confidence.", "Occupations of the d shells' natural orbitals, out of 1 for each spin, with U = 2.7 eV on Mo: Mo, majority 0.98 × 3, 0.25, 0.21 and minority 0.22, 0.18, 0.10 × 2, 0.07.", "The band gap is direct, at Γ. Both edges of the gap belong to the majority spin. The valence bands are as high at the zone-boundary point k = (0, 0, 1.5), to within 0.01 eV. Here k is in the reciprocal axes of the conventional cell."]}, "run_times": {"relaxation_and_ground_state": ["The learned potential PET-MAD, first guess at the structure, which DFT may not use (18 atoms): 11 s on 4 vCPUs (Intel Xeon).", "r²SCAN+U single point, 6 runs: from 8 s (18 atoms, 3×3×3 k-mesh, light settings) to 38 s (18 atoms, 3×3×3 k-mesh, spin-polarised) on 4 vCPUs (Intel Xeon), summing to 2.1 min.", "r²SCAN+U single point, 7 runs (spin-polarised): from 15 s (36 atoms, 16 k-points, light settings) to 22 s (36 atoms, 64 k-points) on 16 vCPUs (Intel Xeon), summing to 2.0 min.", "r²SCAN+U relaxation (18 atoms, 3×3×3 k-mesh, spin-polarised, 6 steps): 12 s on 16 vCPUs (Intel Xeon).", "r²SCAN+U single point with band energies, 2 runs (18 atoms, 128 k-points, spin-polarised): 13 s (bands at 7 k-points) and 21 s (bands at 32 k-points) on 16 vCPUs (Intel Xeon).", "Together these used 53 vCPU-minutes."]}}